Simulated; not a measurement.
{"material": "amorphous In₇₃Al₁₃Sn₈Ga₆ oxide", "family": "amorphous oxide semiconductors", "design": {"base": "In", "second": "Al", "second_percent": 13, "third": "Ga", "third_percent": 6, "fourth": "Sn", "fourth_percent": 8}, "nominal_atomic_percent": {"Al": 5.12, "Ga": 2.36, "In": 28.74, "O": 60.63, "Sn": 3.15}, "method": "One cell of this glass, which learned potentials quenched from the melt and DFT then relaxed. One cell's values scatter about the glass's. Springs kept the hot anions from pairing. So fast a quench leaves more disorder than a real glass has, and the composition may really crystallise or unmix. VASP then calculated the cells in r²SCAN+rVV10 at one k-point, without spin. A cell counts as relaxed if no force is over 0.15 eV/Å. A learned potential proposes how the ions follow a strain or a field, and directions in which it slides are pinned. That can leave one cell's modulus a fifth too high. The moduli are Voigt's averages, an upper bound. Neighbours are counted within 1.32 times the cation's usual distance to its three nearest anions, and their means are over the cations. The mean bond length averages each kind of bond's median. The formation energy is from the elements' crystals and molecules, whose runs had their own cutoff and k-meshes, with no correction. The electrons' responses are plain r²SCAN's. ε∞ is from our DFT code, by perturbation theory on a 3×3×3 mesh, with the cells as VASP had relaxed them. The ions' part of κ is VASP's, with Born charges from a finite field at one k-point. The spectrum is VASP's, of independent electrons on a 3×3×3 mesh, with the empty bands raised by HSE06's shift. Tauc's line is fitted where α is 30,000 to 200,000 per cm, and no gap is given where it ends well below the cells' lowest transitions. The index is at 633 nm, from our DFT code's ε∞, with that spectrum's dispersion.", "check_against_measurements": {"summary": "Against measurements on dense films and bulk glasses of oxides and oxynitrides, this method's mean error, and its root-mean-square error in a change, were: density 1% low and 5% (45 cases); Young's modulus 18% low and 21% (29 cases); index 1% high and 3% (34 cases); dielectric constant κ 3% low and 37% (76 cases); Tauc gap 13% low and 23% (31 cases, and 1 with no value). Over amorphous materials of all sorts, they were 1% high and 2% for 50 bond lengths, and 1% high and 13% for 53 coordination numbers. No formation energy or thermal conductivity was compared. Those cases had ε∞ from VASP's finite field at one k-point, so the index and κ with our DFT code's ε∞ haven't been compared with measurements.", "properties": {"density": {"bar": "met", "least_change_taken_as_resolved": "12%"}, "Young's modulus": {"bar": "missed, with an error in a change of 21% (23% among films), against a bar of 11% and 64% for predicting no change", "least_change_taken_as_resolved": "26%"}, "refractive index": {"bar": "missed, with an error in a change of 4.1% among films, against a bar of 3.5% and 19% for predicting no change", "least_change_taken_as_resolved": "7%"}, "dielectric constant κ": {"bar": "missed, with an error in a change of 37% (45% among films), against a bar of 15% and 90% for predicting no change", "least_change_taken_as_resolved": "57%"}, "mean bond length": {"bar": "missed, with an error in a change of 2.7% among films, against a bar of 2% and 22% for predicting no change", "least_change_taken_as_resolved": "4%"}, "mean coordination number": {"bar": "missed, with an error in a change of 13% (15% among films), against a bar of 10% and 69% for predicting no change", "least_change_taken_as_resolved": "17%"}}}, "atoms_in_the_cell": {"Al": 5, "Ga": 2, "In": 29, "O": 60, "Sn": 3}, "density_g_per_cm3": 6.364, "youngs_modulus_gpa": 110.085, "mean_coordination": 5.462, "mean_bond_length_angstrom": 2.107, "formation_energy_ev_per_atom": -1.994, "static_dielectric_constant": 15.154, "refractive_index": 2.087, "bulk_modulus_gpa": 112.976, "shear_modulus_gpa": 41.15, "electronic_dielectric_constant": 4.147, "hse06_gap_between_levels_at_gamma_ev": 2.632, "failures": [], "structure_from_the_learned_potential": {"cubic_cell_side_angstrom": 10.879, "positions_angstrom": {"Al": [[1.569, 7.663, 10.248], [1.311, 4.442, 9.978], [0.727, 3.315, 1.724], [9.709, 4.197, 8.28], [7.698, 8.392, 6.376]], "Ga": [[10.829, 7.608, 2.15], [10.142, 1.147, 9.741]], "In": [[2.692, 6.254, 1.765], [3.931, 9.873, 10.161], [10.327, 5.848, 5.304], [7.518, 3.848, 4.96], [8.727, 1.619, 2.017], [3.777, 9.368, 2.573], [6.051, 7.024, 0.513], [7.354, 9.783, 9.219], [1.958, 7.854, 4.957], [4.387, 4.598, 9.926], [3.668, 1.617, 1.186], [2.639, 3.428, 4.047], [7.774, 6.643, 3.203], [4.347, 7.498, 8.041], [4.916, 6.412, 5.032], [6.776, 9.806, 1.561], [0.153, 9.744, 7.845], [8.508, 0.985, 7.08], [5.795, 4.076, 2.135], [10.643, 2.375, 4.643], [6.455, 2.002, 10.054], [0.798, 10.815, 1.983], [9.249, 7.343, 9.936], [5.43, 10.805, 6.838], [9.03, 4.566, 0.692], [2.628, 1.658, 8.734], [5.752, 1.177, 3.859], [4.846, 3.361, 6.863], [7.21, 5.831, 7.857]], "O": [[5.746, 3.521, 8.756], [10.11, 3.215, 2.631], [8.312, 7.98, 8.019], [9.018, 5.03, 6.88], [1.506, 7.972, 1.155], [9.95, 10.605, 6.061], [6.112, 5.361, 3.771], [4.499, 5.604, 0.957], [7.138, 2.704, 3.172], [5.892, 1.893, 5.817], [5.764, 6.383, 9.339], [3.723, 7.717, 6.079], [1.502, 9.434, 6.333], [5.067, 0.161, 2.162], [0.088, 3.815, 0.165], [1.837, 4.514, 2.421], [3.52, 4.787, 5.377], [8.718, 8.086, 4.913], [4.839, 8.73, 0.748], [10.25, 0.706, 3.455], [7.309, 10.089, 6.2], [3.514, 7.368, 3.375], [1.902, 5.965, 10.529], [9.447, 2.469, 8.58], [6.796, 0.835, 8.285], [7.701, 10.849, 3.21], [0.51, 6.919, 3.741], [9.292, 10.604, 8.774], [8.872, 5.202, 4.05], [4.478, 10.505, 4.812], [0.141, 8.213, 9.385], [4.196, 0.999, 9.997], [2.854, 8.363, 9.317], [6.524, 8.041, 2.561], [3.489, 5.527, 8.145], [2.659, 10.482, 1.01], [1.735, 1.92, 1.996], [10.219, 0.825, 0.647], [6.249, 4.741, 6.333], [0.889, 0.589, 8.949], [2.01, 9.813, 3.713], [0.586, 4.487, 8.375], [7.153, 0.194, 0.035], [1.771, 1.689, 4.874], [8.062, 2.775, 0.388], [10.1, 9.241, 2.511], [2.833, 3.033, 7.201], [8.853, 2.397, 5.62], [6.341, 7.298, 6.425], [2.636, 3.318, 10.107], [8.841, 5.283, 9.475], [3.433, 0.376, 7.237], [9.787, 6.581, 1.041], [5.137, 3.009, 0.507], [7.639, 8.355, 10.78], [5.359, 9.342, 8.528], [4.325, 2.704, 3.103], [7.276, 5.486, 1.357], [1.032, 6.581, 6.45], [0.78, 4.118, 5.306]], "Sn": [[2.578, 10.864, 5.435], [9.256, 9.98, 4.251], [2.028, 4.877, 6.885]]}}, "structure_relaxed_by_dft": {"cubic_cell_side_angstrom": 10.868, "positions_angstrom": {"Al": [[1.569, 7.67, 10.243], [1.319, 4.443, 9.964], [0.725, 3.312, 1.717], [9.705, 4.195, 8.268], [7.701, 8.361, 6.383]], "Ga": [[10.821, 7.604, 2.156], [10.131, 1.152, 9.739]], "In": [[2.687, 6.254, 1.778], [3.94, 9.872, 10.144], [10.299, 5.877, 5.308], [7.505, 3.842, 4.94], [8.703, 1.599, 2.003], [3.761, 9.364, 2.563], [6.036, 7.012, 0.519], [7.351, 9.772, 9.22], [1.963, 7.849, 4.967], [4.393, 4.6, 9.917], [3.662, 1.624, 1.173], [2.635, 3.426, 4.043], [7.781, 6.628, 3.18], [4.346, 7.491, 8.028], [4.921, 6.423, 5.011], [6.762, 9.783, 1.562], [0.139, 9.727, 7.84], [8.494, 0.992, 7.07], [5.787, 4.069, 2.129], [10.622, 2.391, 4.622], [6.458, 2.002, 10.036], [0.793, 10.803, 2.0], [9.233, 7.329, 9.933], [5.434, 10.775, 6.817], [9.027, 4.548, 0.707], [2.628, 1.662, 8.719], [5.755, 1.163, 3.846], [4.857, 3.337, 6.859], [7.183, 5.778, 7.866]], "O": [[5.78, 3.547, 8.74], [10.084, 3.217, 2.604], [8.312, 7.979, 8.03], [9.001, 5.031, 6.876], [1.51, 7.987, 1.162], [9.945, 10.591, 6.061], [6.114, 5.35, 3.761], [4.488, 5.598, 0.969], [7.133, 2.69, 3.151], [5.905, 1.878, 5.804], [5.754, 6.376, 9.341], [3.734, 7.733, 6.07], [1.504, 9.428, 6.34], [5.058, 0.161, 2.147], [0.095, 3.799, 0.151], [1.833, 4.509, 2.415], [3.499, 4.816, 5.353], [8.735, 8.052, 4.925], [4.83, 8.719, 0.746], [10.224, 0.709, 3.459], [7.315, 10.062, 6.17], [3.515, 7.372, 3.373], [1.893, 5.968, 10.53], [9.437, 2.467, 8.558], [6.782, 0.831, 8.268], [7.674, 10.822, 3.218], [0.525, 6.908, 3.746], [9.277, 10.596, 8.773], [8.871, 5.19, 4.043], [4.471, 10.491, 4.8], [0.136, 8.209, 9.386], [4.209, 1.01, 9.971], [2.857, 8.356, 9.309], [6.507, 8.026, 2.585], [3.477, 5.529, 8.142], [2.647, 10.483, 0.989], [1.729, 1.917, 2.007], [10.209, 0.797, 0.655], [6.233, 4.727, 6.312], [0.886, 0.595, 8.926], [1.996, 9.813, 3.706], [0.592, 4.485, 8.363], [7.142, 0.198, 0.046], [1.761, 1.691, 4.882], [8.071, 2.757, 0.365], [10.07, 9.229, 2.526], [2.84, 3.04, 7.19], [8.839, 2.399, 5.611], [6.339, 7.273, 6.436], [2.641, 3.315, 10.104], [8.836, 5.27, 9.472], [3.446, 0.394, 7.223], [9.774, 6.569, 1.05], [5.138, 3.013, 0.493], [7.631, 8.346, 10.791], [5.364, 9.33, 8.515], [4.323, 2.698, 3.101], [7.268, 5.474, 1.347], [1.021, 6.593, 6.462], [0.76, 4.128, 5.309]], "Sn": [[2.572, 10.856, 5.432], [9.232, 9.971, 4.262], [2.025, 4.883, 6.864]]}}, "run_times": ["r²SCAN response to a field in our DFT code, 4 runs (99 atoms): 27 to 30 s each on one H100."]}